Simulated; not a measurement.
{"formula": "CaZn2F6", "space_group": "C2/m", "property": "band gap under pressure", "method": {"name": "r²SCAN, from cells of slightly less and more volume with the shape and atoms relaxed, at 0 K", "program": "dft", "known_error": "In our tests of r²SCAN on nine mostly stiff crystals without moments, the gap's dE/d ln V was on average 1.0 eV from the measured one and its dE/dP 7 meV per GPa, though a soft crystal's error per GPa can be many times that."}, "notes": ["The remaining notes are on the crystal's structure and ground state.", "The gap of a halide in r²SCAN is typically 25 to 35% too narrow, by our tests."], "caution": "The crystal's structure or ground state is in some doubt; see the notes after the results.", "values": {"gap_slope_with_pressure_meV_per_GPa": 24.3, "gap_slope_with_log_volume_eV": -1.64, "least_direct_gap_slope_with_log_volume_eV": -2.07, "hydrostatic_bulk_modulus_GPa": 67.5}, "structure": {"cell": {"a": 10.235, "b": 3.87, "c": 7.086, "beta": 119.73}, "sites": [["Ca", "2a", 0, 0, 0], ["Zn", "4i", 0.1737, 0, 0.6054], ["F", "4i", 0.0161, 0, 0.693], ["F", "4i", 0.2829, 0, 0.4074], ["F", "4i", 0.3526, 0, 0.8966]], "relaxed_in": "r²SCAN", "starting_structure": "a calculated one from the Alexandria database"}, "ground_state": {"method": "r²SCAN", "program": "dft", "energy_above_hull_meV_per_atom": 37, "band_gap_eV": 5.14, "magnetic_order": "none"}, "notes_on_the_results": {"notes": ["With 2% less and more volume (steps of 0.02 in ln V), and the shape and atoms relaxed, the pressure changes by +1.38 and −1.33 GPa, which is a bulk modulus of 67.5 GPa. Each 1% of volume changes a by 0.26%, b by 0.27% and c by 0.37%, and the angles too.", "The r²SCAN gap changes by +33 meV when squeezed and by −33 meV when stretched, so dE/d ln V is −1.64 eV and dE/dP is 24.3 meV per GPa.", "The least direct gap changes by +39 meV when squeezed and by −44 meV when stretched, so its dE/d ln V is −2.07 eV and its dE/dP is 30.7 meV per GPa.", "The remaining notes are on the crystal's structure and ground state.", "Another structure of this formula, one from Alexandria in space group P-31m, lies 20 meV per atom below the crystal."]}, "run_times": {"this_property": ["r²SCAN relaxation in a fixed cell, 9 runs (9 atoms, 300 k-points): from 9 s (2 steps) to 21 s (5 steps) on 16 vCPUs (Intel Xeon), summing to 1.8 min.", "r²SCAN single point with band energies, 3 runs (9 atoms, 100 k-points, bands at 67 k-points): 15 to 18 s each on 4 vCPUs (Intel Xeon), summing to 50 s.", "Together these used 32 vCPU-minutes."]}}